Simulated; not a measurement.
{"formula": "In2S3", "space_group": "R-3c", "property": "quasiparticle band gap", "method": {"name": "G₀W₀ from r²SCAN, without phonons or spin–orbit coupling, but for the values that name the coupling", "program": "dft", "known_error": "In our tests on 16 semiconductors with heavy atoms, none an oxide, G₀W₀ from r²SCAN missed the measured band gap by 0.2 eV on average without spin–orbit coupling, and by 0.13 with it."}, "notes": ["For the gap with spin–orbit coupling, each band edge is moved as the coupling moves it in r²SCAN.", "The DFT code gives the quasiparticle levels, and our own scripts extrapolate them in plane waves and k-points and interpolate them onto a denser mesh of k-points.", "Coordinates of k are in the reciprocal axes of the conventional cell.", "The remaining notes are on the crystal's structure and ground state.", "The measured crystal that matches it was made under high pressure, and may be only metastable at normal pressure.", "A real form can lie above another if it is made at high pressure or temperature. DFT can also misrank two forms, as r²SCAN puts rutile above anatase, and hcp Co above bcc."], "structure": {"cell": {"a": 6.6, "c": 17.729}, "sites": [["In", "12c", 0, 0, 0.1456], ["S", "18e", 0.2996, 0, 0.25]], "relaxed_in": "r²SCAN", "starting_structure": "a measured one from the Crystallography Open Database"}, "values": {"band_gap_eV": 1.45, "gap_type": "indirect", "valence_top_at": "near k = (0.17, 0.17, 0)", "conduction_bottom_at": "Γ", "least_direct_gap_eV": 1.67, "least_direct_gap_at": "Γ", "numerical_error_eV": 0.06, "quasiparticle_weight_at_valence_top": 0.75, "quasiparticle_weight_at_conduction_bottom": 0.8, "gap_between_the_same_states_in_r²SCAN_eV": 1.01, "gap_between_the_same_states_with_bare_exchange_eV": 7.0, "band_gap_with_spin_orbit_eV": 1.45, "least_direct_gap_with_spin_orbit_eV": 1.66}, "measured": ["Measured on In2S3 (β, I41/amd): band gap 2.0 eV.", "Measured on In2S3 (I41/amd): band gap 2.12 eV (powder, optical characterisation).", "Measured on In2S3 (β, I41/amd): band gap 2.0 eV (direct).", "Measured on In2S3 (β, I41/amd): smallest direct gap 2.03 eV (300 K, optical).", "Measured on In2S3 (β, tetragonal, spinel type, I41/amd): smallest direct gap 2.03 eV."], "ground_state": {"method": "r²SCAN", "program": "dft", "energy_above_hull_meV_per_atom": 21, "band_gap_eV": 1.01, "magnetic_order": "none"}, "notes_on_the_results": {"notes": ["On 64 k-points, with the screening and the empty bands cut off at 100 eV, G₀W₀'s gap is an unconverged 1.42 eV. Extrapolating the mesh, from 27 and 64 points, changes that by +0.02 eV. Extrapolating the basis, by runs with harder PAW files and cutoffs of up to 260 eV on a coarser mesh, and by a remainder that is fitted to higher cutoffs in small cells, changes it by 0.00 eV. An edge lies between the mesh's points, where the correction is interpolated. The numerical error is about ±0.06 eV, mostly from the basis.", "Spin–orbit coupling changes r²SCAN's gap by under 0.02 eV.", "The remaining notes are on the crystal's structure and ground state.", "The crystal lies 21 meV per atom above another structure of this formula, a measured one (COD 4000813) in space group I4_1/amd."]}, "run_times": {"this_property": ["G₀W₀@r²SCAN quasiparticle energies with their ground state, 4 runs (10 atoms): from 9 s (4 k-points, 550 bands, 100 eV screening cutoff) to 24 s (3×3×3 k-mesh, 550 bands, 100 eV screening cutoff) on 4 vCPUs (AMD EPYC), summing to 65 s.", "G₀W₀@r²SCAN quasiparticle energies with their ground state, 2 runs (10 atoms): 19 s (4 k-points, 2,182 bands, 260 eV screening cutoff) and 22 s (4×4×4 k-mesh, 550 bands, 100 eV screening cutoff) on 16 vCPUs (AMD EPYC).", "r²SCAN single point with band energies, 2 runs (10 atoms, 50 k-points): 5 s (bands at 12 k-points) and 5 s (bands at 1 k-point) on 4 vCPUs (AMD EPYC).", "r²SCAN+SOC single point with band energies (10 atoms, 50 k-points, with a search for the band edges over many further k-points): 10 s on 16 vCPUs (AMD EPYC).", "Together these used 19 vCPU-minutes."]}}